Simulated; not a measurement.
{"formula": "Al2Ge2O7", "space_group": "C2/c", "property": "point defect", "of": {"defect": "interstitial H"}, "method": {"name": "r²SCAN supercell at one k-point, searched from several starting structures in PBEsol, corrected for its size, and set against HSE06's band edges", "program": "VASP 6.6.1, with our DFT code for the band edges and the permittivity, and pydefect 0.10.1 for the correction", "known_error": "This sort of defect wasn't checked systematically, but donors' levels deeper than 0.1 eV were 0.4 eV from measured ones on average, and anion vacancies' 0.6 eV; formation energies were 0.5 eV off for Schottky and Frenkel pairs, nearly all in halides, and a like calculation of neutral oxygen vacancies was 0.8 eV off."}, "notes": ["Charges from +1 to −1 were calculated, in a supercell of 88 atoms whose images lie 9.8 Å apart. There, at one mean-value k-point, away from Γ, VASP relaxed eleven defect structures with PBEsol, and then, with r²SCAN, the best at each charge that the defect held. A relaxation stops, often at its first step in the second functional, once it is predicted to gain under 4 meV more in the first or 8 meV in the second, and that gain is counted. One that runs out of steps may have up to 50 meV left. The size correction (after Kumagai and Oba) uses a static permittivity of 6.1 to 9.1 by axis.", "Only its likeliest places were calculated, so a lower one may have been missed. Only the nearest neighbours are listed, so longer bonds may be left out. HSE06 often makes so wide a gap too narrow, by a few tenths of an eV or, in the widest, by over 2 eV, so levels may lie further from one edge or both than is given, and one just inside the true gap may be missed. The edges' error also passes into the formation energies of charged states, and of those with a shallow or localised carrier.", "The remaining notes are on the crystal's structure and ground state.", "The gap in r²SCAN is typically 20 to 30% too narrow, by our tests."], "caution": "Some of these results are doubtful; see the notes after them.", "values": {"host_band_gap_eV": 5.62, "stable_charges": null, "transition_levels": [{"charges": "+1/0", "above_valence_band_eV": null, "below_conduction_band_eV": null}, {"charges": "0/-1", "above_valence_band_eV": null, "below_conduction_band_eV": null}], "formation_energy_with_fermi_level_at_valence_band_top_eV": {"+1": -2.24, "0": null, "-1": 6.68}, "formation_energy_with_fermi_level_in_mid_gap_eV": 0.57, "growth_for_these_energies": {"favours_the_defect": "most", "chemical_potentials_from_elements_at_0_K_eV": {"H": -0.71}, "in_equilibrium_with": ["H₂ gas at 1000 K and 1 bar"]}, "unpaired_electrons": {"+1": 0, "0": 1, "-1": 0}}, "structure": {"cell": {"a": 7.159, "b": 7.742, "c": 9.716, "beta": 110.5}, "sites": [["Al", "8f", 0.1706, 0.0769, 0.4788], ["Ge", "8f", 0.2406, 0.2518, 0.7945], ["O", "4e", 0, 0.6657, 0.25], ["O", "8f", 0.1008, 0.0831, 0.1026], ["O", "8f", 0.2111, 0.2723, 0.3714], ["O", "8f", 0.2135, 0.4314, 0.1016]], "relaxed_in": "r²SCAN", "starting_structure": "a measured one from the Crystallography Open Database"}, "ground_state": {"method": "r²SCAN", "program": "our DFT code", "energy_above_hull_meV_per_atom": 28, "magnetic_order": "none"}, "notes_on_the_results": {"notes": ["Aligned by the mean electrostatic potential, HSE06's valence-band top lies 0.86 eV below r²SCAN's, and its conduction-band bottom 0.30 eV above r²SCAN's, whose gap is 4.46 eV with the supercell's settings. Unless it is said below, a deep level stays put while those edges move, so its depth changes by that edge's shift.", "The charges' crossing (+1/−1) lies 4.46 eV above the valence-band top.", "At a charge of +1, it has 1 O at 1.04 Å. At a charge of −1, it has 1 Ge at 1.51 Å, and one O atom has moved 1.1 Å away from it. At a charge of 0 the defect has the localised electron. 39% of its orbital is on one Ge, with 46% in all on three O nearby. The Ge's 4 bonds to O, of 1.70 to 1.88 Å, lengthen by between 0.07 and 0.33 Å. At one O, the angle between its two bonds closes from 141° to 128°. Farther out, one H at 2.34 Å moves most, by 0.89 Å.", "The following capture's numbers are only for information, and aren't settled, since the energy of one of its two charges isn't. At a charge of 0 the defect can capture a hole from the valence-band top, which frees 4.13 eV. The atoms then move, by 3.7 amu^½ Å in mass-weighted distance, and give 1.98 eV to phonons, so the emission peaks at 2.15 eV. Of that relaxation, 0.35 eV is the correction for the cell's size, mostly for the ions' polarisation beyond it. The motion and its forces are only those within the cell. By the forces that set off that motion, the phonons' mean energy is 66 meV, and so the Huang–Rhys factor is 30. That makes the band 0.85 eV wide at half its height in the cold, and 0.92 eV at 300 K. The two states' parabolas cross 0.58 eV up, which is the classical barrier to capture without light. Any error in HSE06's gap passes into these energies.", "At a charge of 0 the electron is loosely trapped. In our tests such ones came out up to 1.1 eV deeper than in HSE06, so that charge's energy and levels aren't settled.", "These numbers aren't settled, and are only for information. The charges that came out stable are +1, 0 and −1. With the Fermi level at the valence-band top, the formation energy came out at 1.89 eV at a charge of 0. A localised carrier's energy is from an orbital of the distorted cell without it, and moves with its band edge from r²SCAN to HSE06. Counted from the valence-band top, the runs put the level (+1/0) at 4.12 eV and the level (0/−1) at 4.79 eV.", "H₂ is taken as no richer than at 1000 K and 1 bar, and all else is at 0 K. Steam and hydrogen's other gaseous compounds are counted only as solids at 0 K, so in a crystal that hydrogen reduces easily the true formation energy is higher. With the Fermi level less than 2.24 eV above the valence-band top its energy is below zero, so it would form until it had pushed the Fermi level back."]}, "run_times": {"this_property": ["Our DFT code, r²SCAN single point (22 atoms, 45 k-points): 7 s on 4 vCPUs (AMD EPYC 9R45).", "Our DFT code, HSE06 single point with band energies (22 atoms, 30 k-points, bands at 1 k-point): 48 s on 16 vCPUs (AMD EPYC).", "Our DFT code, r²SCAN single point with band energies (22 atoms, 75 k-points, bands at 4 k-points): 14 s on 4 vCPUs (AMD EPYC).", "Our DFT code, r²SCAN DFPT Γ-point phonons, permittivity and Born charges with their ground state (22 atoms, 45 k-points, further k-points of its own for the field's response): 35 s on 16 vCPUs (AMD EPYC).", "pydefect, finite-size charge corrections, 18 runs: 2 to 4 s each on 4 vCPUs, summing to 39 s.", "Its runs, timed or not, include those on the perfect crystal, and any on an element, but not those behind its hull of competing phases."]}}